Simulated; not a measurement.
{"formula": "Y6Mg2ON", "space_group": "Fm-3m", "property": "plasma frequency and Fermi velocity", "method": {"name": "r²SCAN", "program": "The DFT code and BoltzTraP2 26.3.1", "known_error": "In our tests on 28 metals, its plasma frequencies missed the measured ones by 13% in the median and were mostly too high, most of all in the magnets Fe and FeSn, at 1.7 and 2.6 times the measured."}, "notes": ["BoltzTraP2 interpolated the bands from 220 irreducible k-points. The sums over the Fermi surface are at 300 K, without spin–orbit coupling. The plasma frequency is Drude's, unscreened. All electrons are taken to have one mean free path λ, which isn't calculated. Correlations that make electrons heavier are left out."], "structure": {"cell": {"a": 9.719}, "sites": [["Y", "24e", 0.2522, 0, 0], ["Mg", "8c", 0.25, 0.25, 0.25], ["O", "4a", 0, 0, 0], ["N", "4b", 0.5, 0.5, 0.5]], "relaxed_in": "r²SCAN", "starting_structure": "a calculated one from the Alexandria database"}, "values": {"plasma_frequency_eV": 2.35, "rms_fermi_velocity_1e5_m_per_s": 3.27, "resistivity_times_mean_free_path_1e-16_ohm_m2": 30.7}, "ground_state": {"method": "r²SCAN", "program": "dft", "energy_above_hull_meV_per_atom": 9, "magnetic_order": "none"}, "notes_on_the_results": {"notes": ["On their own k-mesh, these sums have 0.46 states per eV and atom at the Fermi level."]}, "run_times": {"this_property": ["r²SCAN single point with band energies, 2 runs (10 atoms, 6×6×6 k-mesh): 9 s (bands at 20 k-points) and 11 s (bands at 45 k-points) on 4 vCPUs (AMD EPYC).", "r²SCAN single point with band energies, 5 runs (10 atoms, 6×6×6 k-mesh): from 6 s (bands at 104 k-points) to 18 s (bands at 320 k-points) on 16 vCPUs (AMD EPYC), summing to 61 s.", "BoltzTraP2, band interpolation and Boltzmann transport, 4 runs (10 atoms, 9 bands): from 3 s (20 irreducible k-points) to 4 s (220 irreducible k-points) on 4 vCPUs (AMD EPYC), summing to 13 s.", "Together these used 18 vCPU-minutes."]}}